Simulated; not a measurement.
{"formula": "TiNb2Ga4", "space_group": "I4/mmm", "property": "electric field gradients and quadrupole couplings", "method": {"name": "r²SCAN", "program": "dft", "known_error": "In our tests on 74 crystals, 83 quadrupole couplings of various elements lay typically 10% from the measured ones, and within 25% four times in five, though small ones can be far off."}, "notes": ["The gradients are for atoms at rest. Vzz is the tensor's principal value of largest size. A coupling is the size of eQVzz/h, for the isotope's tabulated quadrupole moment Q (Stone, IAEA, INDC(NDS)-0833, 2021)."], "caution": "Some of these results are doubtful; see the notes after them.", "values": {"sites": {"Ti": {"Vzz_1e21_V_per_m2": 4.69, "asymmetry": 0.0, "isotope": "49Ti", "quadrupole_coupling_size_MHz": 28.0, "highest_NQR_line_MHz": 6.0}, "Nb": {"Vzz_1e21_V_per_m2": -9.11, "asymmetry": 0.0, "isotope": "93Nb", "quadrupole_coupling_size_MHz": 70.5, "highest_NQR_line_MHz": 11.8}, "Ga": {"Vzz_1e21_V_per_m2": -9.58, "asymmetry": 0.09, "Vzz_axis": "at right angles to c", "isotope": "69Ga", "quadrupole_coupling_size_MHz": 39.6, "highest_NQR_line_MHz": 19.8}}}, "structure": {"cell": {"a": 6.489, "c": 5.53}, "sites": [["Ti", "2a", 0, 0, 0], ["Nb", "4d", 0, 0.5, 0.25], ["Ga", "8h", 0.2991, 0.2991, 0]], "relaxed_in": "r²SCAN", "starting_structure": "a calculated one from the Alexandria database"}, "ground_state": {"method": "r²SCAN", "program": "dft", "energy_above_hull_meV_per_atom": 88, "magnetic_order": "none"}, "notes_on_the_results": {"notes": ["Among the atoms of Ga, Vzz lies along 2 different directions.", "By Löwdin's projections, Ga's p orbital along the axis of Vzz holds 0.86 electrons, and the two across it 0.73 each on average. These counts move charge from anions to cations, so they compare only between sites with like neighbours, and to about 0.03 electron. In our tests an imbalance of under 0.2 electron followed the gradient poorly.", "At Ti and Nb, a coarser mesh of k-points may change the gradient by up to a quarter, or by 0.04 × 10²¹ V/m² where it is small."]}, "run_times": {"this_property": ["r²SCAN single point with electric field gradients (7 atoms, 15×15×15 k-mesh): 14 s on 16 vCPUs (AMD EPYC).", "r²SCAN single point with electric field gradients (7 atoms, 12×12×12 k-mesh): 56 s on 4 vCPUs (AMD EPYC).", "r²SCAN single point (7 atoms, 9×9×9 k-mesh): 16 s on 4 vCPUs (AMD EPYC).", "Together these used 8.5 vCPU-minutes."]}}